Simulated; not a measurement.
{"formula": "C10H4O2S2", "space_group": "P2_1/c", "property": "band gap", "method": {"name": "HSE06, without phonons or spin–orbit coupling, but for the values that name the coupling", "program": "dft", "known_error": ""}, "notes": ["HSE06's band edges were sought on its k-mesh, at points where the ground state's bands lie at or near their edges, and where its own levels pointed to a narrower gap. So a place that symmetry doesn't fix is usually taken from those bands, and is only rough.", "Coordinates of k are in the reciprocal axes of the conventional cell."], "values": {"band_gap_eV": 2.46, "gap_type": "indirect", "valence_top_at": "Γ", "conduction_bottom_at": "near k = (0.5, 0.47, 0)", "least_direct_gap_eV": 2.7, "least_direct_gap_at": "zone-boundary point k = (0.5, 0, 0)", "band_gap_with_spin_orbit_eV": 2.46}, "structure": {"cell": {"a": 5.466, "b": 5.779, "c": 13.376, "beta": 103.33}, "sites": [["C", "4e", 0.0745, 0.2013, 0.4518], ["C", "4e", 0.0945, 0.5593, 0.6844], ["C", "4e", 0.1112, 0.1015, 0.8945], ["C", "4e", 0.1596, 0.6, 0.0845], ["C", "4e", 0.2532, 0.1045, 0.5414], ["H", "4e", 0.1207, 0.0789, 0.2402], ["H", "4e", 0.2785, -0.0055, 0.9112], ["O", "4e", 0.4618, 0.1878, 0.5771], ["S", "4e", 0.3309, 0.745, 0.1884]], "relaxed_in": "r²SCAN+rVV10", "starting_structure": "a measured one from the Crystallography Open Database"}, "ground_state": {"method": "r²SCAN+rVV10", "program": "dft", "energy_above_hull_meV_per_atom": 273, "band_gap_eV": 1.81, "magnetic_order": "none"}, "notes_on_the_results": {"notes": ["Spin–orbit coupling doesn't change the gap in r²SCAN on this structure, and so is taken not to change HSE06's.", "The remaining notes are on the crystal's structure and ground state.", "Its volume ends 7% smaller than in the measured structure from which it began. The calculation leaves out thermal and zero-point expansion."]}, "run_times": {"this_property": ["HSE06 single point with band energies (36 atoms, 24 k-points, bands at 6 k-points): 22 s on 16 vCPUs (AMD EPYC).", "r²SCAN single point (36 atoms, 24 k-points): 9 s on 4 vCPUs (AMD EPYC).", "r²SCAN single point (36 atoms, 96 k-points): 7 s on 16 vCPUs (AMD EPYC).", "r²SCAN single point with band energies, 3 runs (36 atoms, 24 k-points): from 6 s (bands at 9 k-points) to 13 s (bands at 75 k-points) on 16 vCPUs (AMD EPYC), summing to 28 s.", "r²SCAN+SOC single point with band energies (36 atoms, 24 k-points, with a search for the band edges over many further k-points): 25 s on 16 vCPUs (AMD EPYC).", "Together these used 22 vCPU-minutes.", "Of these, the runs added for a study of the band edges with spin–orbit coupling (methods run: r²SCAN, r²SCAN+SOC) used 17 vCPU-minutes.", "A calculation may also rest on runs that weren't added for it."]}}